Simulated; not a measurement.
{"formula": "GdOAt", "space_group": "P4/nmm", "property": "relaxed structure and formation energy", "method": {"name": "r²SCAN+rVV10", "program": "our DFT code", "known_error": "On layered crystals in our tests, it missed measured formation enthalpies by 0.08 eV per atom and volumes by 1.9% on average."}, "notes": ["DFT took every step of the relaxation. No distortion of lower symmetry was looked for, except any that an order of spins or orbitals brings, so the crystal may be unstable against one.", "The values with spin–orbit coupling rest on a further run, with no atom moved and the spins started along c. All the others leave it out. In our tests on six compounds, our DFT code and VASP differed by 0.01 eV per atom on average in the coupling's effect on the formation energy.", "The hull is built from a list of measured and predicted phases of these elements, in the same method. Most of those were relaxed by a learned potential and then loosely by DFT, which in a few left the potential's cell as it was.", "Our list of phases has no other structure of this formula, so none was compared.", "Nearly all the compounds of At from which the hull is built are copies of like elements' compounds, so a missing competing phase is likelier than usual.", "Spin–orbit coupling, left out unless a result names it, is strong in At. In our r²SCAN tests it raised four astatides' formation energies by 0.2 eV per At atom, lowered KAtF₄'s by as much, and narrowed the astatides' gaps by up to 0.9 eV.", "Astatine has no stable isotope, so this crystal is radioactive.", "The gap in r²SCAN+rVV10 is typically 20 to 30% too narrow, by our tests.", "With spin–orbit coupling a gap in r²SCAN+rVV10 is usually too narrow, so it needn't be nearer the real one than the gap without.", "r²SCAN+rVV10 can choose the wrong magnetic order, or give one to a crystal that really has none."], "structure": {"origin_choice": 2, "cell": {"a": 4.003, "c": 9.485}, "sites": [["Gd", "2c", 0.25, 0.25, 0.116], ["O", "2a", 0.75, 0.25, 0], ["At", "2c", 0.25, 0.25, 0.6743]], "relaxed_in": "r²SCAN+rVV10", "before_relaxation": {"source": "a guess, made by putting other elements into another crystal's structure, with its cell estimated from like compounds, by learned potentials and a fit to DFT's volumes", "space_group": "P4/nmm", "origin_choice": 2, "cell": {"a": 4.068, "c": 9.806}, "sites": [["Gd", "2c", 0.25, 0.25, 0.1156], ["O", "2a", 0.75, 0.25, 0], ["At", "2c", 0.25, 0.25, 0.6859]]}}, "values": {"formation_energy_eV_per_atom": -2.86, "energy_above_hull_meV_per_atom": 0, "band_gap_eV": 2.95, "gap_is_direct": false, "least_direct_gap_eV": 3.05, "density_g_per_cm3": 8.37, "volume_Å3_per_atom": 25.34, "magnetic_order": "antiferromagnetic", "kind_of_order_is_decided_in_this_method": true, "net_moment_μB_per_formula_unit": 0.0, "formation_energy_with_spin_orbit_eV_per_atom": -2.788, "band_gap_with_spin_orbit_eV": 2.15, "dimensions_of_bonding": 2, "is_polar": false, "nearest_neighbours_Å": {"Gd–O": 2.28, "Gd–At": 3.46}, "neighbours": {"Gd": "4 O at 2.28 Å and 4 At at 3.46 Å [GdO₄At₄ square antiprism; 1 more At at 4.19 Å]", "O": "4 Gd at 2.28 Å", "At": "4 Gd at 3.46 Å"}, "shortest_distances_of_other_pairs_Å": {"Gd–Gd": 3.59}, "lowest_mixture_of_other_formulas": [{"formula": "Gd2O3", "space_group": "Ia-3", "share_of_atoms": 0.556, "formation_energy_eV_per_atom": -3.772, "structure_is_from": "the Materials Project"}, {"formula": "GdAt3", "space_group": "R-3", "share_of_atoms": 0.444, "formation_energy_eV_per_atom": -1.312, "structure_is_by_analogy": true}], "energy_above_that_mixture_meV_per_atom": -181}, "notes_on_the_results": {"notes": ["Through its 4 O, Gd shares edges with 4 Gd, and corners with 4 Gd (Gd–O–Gd 122°). That count leaves out At.", "The strongest bonds, judged by their lengths, form layers, and the shortest contact between those is At–At at 4.35 Å.", "The formation energy is relative to ferromagnetic hcp Gd, O₂ molecules and solid At₂ (a calculated form, as the solid has never been made).", "The relaxed crystal is itself among the listed phases, one built by analogy with a form of SmOI.", "The band gap is indirect, from a point near k = (0.35, 0, 0) to Γ. The least direct gap lies at a point near k = (0.37, 0, 0). Here k is in the reciprocal axes of the conventional cell."]}, "run_times": {"relaxation_and_ground_state": ["Our DFT code, r²SCAN+rVV10 single point, 9 runs (spin-polarised): from 15 s (6 atoms, 64 k-points, light settings) to 60 s (12 atoms, 32 k-points, light settings) on 4 vCPUs, summing to 4.6 min.", "Our DFT code, r²SCAN+rVV10 relaxation (6 atoms, 64 k-points, spin-polarised, 19 steps): 4.8 min on 4 vCPUs (Intel Xeon).", "Our DFT code, r²SCAN+rVV10 relaxation, 2 runs (6 atoms, 256 k-points, spin-polarised): 32 s (2 steps) and 88 s (8 steps) on 16 vCPUs.", "Our DFT code, r²SCAN+rVV10 single point with band energies (6 atoms, 256 k-points, bands at 56 k-points, spin-polarised): 36 s on 16 vCPUs (AMD EPYC).", "Our DFT code, r²SCAN+rVV10 single point with band energies, 3 runs (6 atoms, spin-polarised): from 31 s (75 k-points, bands at 12 k-points) to 63 s (256 k-points, bands at 7 k-points) on 4 vCPUs (AMD EPYC), summing to 2.4 min.", "Our DFT code, r²SCAN+rVV10+SOC single point with band energies (6 atoms, 75 k-points, bands at 12 k-points): 1.7 min on 4 vCPUs (AMD EPYC).", "Our DFT code, r²SCAN+rVV10+SOC single point with band energies (6 atoms, 75 k-points, with a search for the band edges over many further k-points): 81 s on 16 vCPUs (AMD EPYC).", "Together these used 2.0 vCPU-hours."]}}